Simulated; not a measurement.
{"formula": "K2NaIrH6", "space_group": "Fm-3m", "property": "Bader charges", "method": {"name": "r²SCAN, with Bader's analysis of the density", "program": "our DFT code", "known_error": "In our tests on over 100 crystals, our DFT code's and VASP's mean charges of an element differed by 0.01 e in the median, and by about 0.3 e at most, in perchlorates, where our DFT code's match a calculation with all the electrons."}, "notes": ["A Bader charge is not an oxidation state: in a salt it's usually smaller, and in an alloy it also counts how the atoms share the space.", "Our own script averages the atoms' charges, and gives any maximum of the density on a bond between two like atoms of a non-metal or metalloid to those atoms.", "The values leave out spin–orbit coupling.", "The remaining notes are on the crystal's structure and ground state.", "The gap in r²SCAN is typically 20 to 30% too narrow, by our tests.", "With spin–orbit coupling a gap in r²SCAN is usually too narrow, so it needn't be nearer the real one than the gap without."], "values": {"mean_charges_e": {"K": 0.79, "Na": 0.85, "Ir": 0.16, "H": -0.43}, "mean_basin_volumes_Å3": {"K": 19.8, "Na": 10.2, "Ir": 20.4, "H": 9.8}}, "structure": {"cell": {"a": 8.021}, "sites": [["K", "8c", 0.25, 0.25, 0.25], ["Na", "4a", 0, 0, 0], ["Ir", "4b", 0.5, 0.5, 0.5], ["H", "24e", 0.2903, 0, 0]], "relaxed_in": "r²SCAN", "starting_structure": "a calculated one from the Alexandria database"}, "ground_state": {"method": "r²SCAN", "program": "our DFT code", "energy_above_hull_meV_per_atom": 4, "magnetic_order": "none"}, "run_times": {"this_property": ["Our DFT code, r²SCAN single point with Bader charges (10 atoms, 7×7×7 k-mesh): 11 s on 4 vCPUs (Intel Xeon)."]}}